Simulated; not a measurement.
{"formula": "NaTi2N3", "space_group": "Cmcm", "property": "Bader charges", "method": {"name": "r²SCAN, with Bader's analysis of the density", "program": "our DFT code", "known_error": "In our tests on over 100 crystals, our DFT code's and VASP's mean charges of an element differed by 0.01 e in the median, and by about 0.3 e at most, in perchlorates, where our DFT code's match a calculation with all the electrons."}, "notes": ["Sites are numbered by element in the order of the structure's list, and are given only where an element's atoms differ by 0.05 e or more.", "A Bader charge is not an oxidation state: in a salt it's usually smaller, and in an alloy it also counts how the atoms share the space.", "Our own script averages the atoms' charges, and gives any maximum of the density on a bond between two like atoms of a non-metal or metalloid to those atoms."], "caution": "The crystal's structure or ground state is in some doubt; see the notes after the results.", "values": {"mean_charges_e": {"Na": 0.84, "Ti": 2.03, "N": -1.63}, "charges_of_unlike_sites_e": {"N1": -1.59, "N2": -1.65}, "mean_basin_volumes_Å3": {"Na": 8.0, "Ti": 8.2, "N": 16.3}}, "structure": {"cell": {"a": 10.39, "b": 6.653, "c": 4.233}, "sites": [["Na", "4c", 0, 0.1331, 0.25], ["Ti", "8g", 0.1677, 0.6571, 0.25], ["N", "4c", 0, 0.7557, 0.25], ["N", "8g", 0.1952, 0.3609, 0.25]], "relaxed_in": "r²SCAN", "starting_structure": "a calculated one, made by putting other elements into a structure from the Materials Project or the Crystallography Open Database and relaxing it with the learned potential PET-OMat"}, "ground_state": {"method": "r²SCAN", "program": "our DFT code", "energy_above_hull_meV_per_atom": 73, "magnetic_order": "none"}, "notes_on_the_results": {"notes": ["The remaining notes are on the crystal's structure and ground state.", "The crystal lies 73 meV per atom above another structure of this formula, one from our own calculations in space group P-3m1.", "In r²SCAN, a gap as narrow as this crystal's is often half the real one, or less."]}, "run_times": {"this_property": ["Our DFT code, r²SCAN single point with Bader charges (12 atoms, 288 k-points): 21 s on 4 vCPUs (Intel Xeon)."]}}